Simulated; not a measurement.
{"formula": "ScRu2Ge", "space_group": "P4/mmm", "property": "optical response and colour of a metal", "method": {"name": "r²SCAN", "program": "dft", "known_error": "In our tests on 21 metals, its reflectance near 633 nm missed the measured one by 4 percentage points in the median, but by 19 to 28 in copper, TiN and AuAl₂, and in an earlier test by 38 in VN."}, "notes": ["The spectrum is that of independent particles, without local fields or spin–orbit coupling. The free electrons' damping isn't calculated, but taken as 0.1 eV. The transitions between bands are smeared by 0.1 eV, and their lifetimes, which would smooth peaks and dips, are left out.", "A reflectance is a flat surface's at normal incidence, and the colour is that of its mirror reflection in daylight. They and ε are means over polarisations. The film is free-standing and has that mean ε, and the sunlight is AM1.5G. The sphere is far smaller than the wavelength, and a value for a range is a mean over photon energy.", "The lowest plasmon is taken as the first energy at which ε₁ rises through zero with an ε₂ under 2, or under 5 if that zero is sharp. The strongest peak of energy loss can lie far higher. Over 8 eV ε₁ often grazes zero, so the plasmon can be many eV wide, and another zero could have counted. Its energy hasn't been tested against measurement."], "values": {"unscreened_plasma_energy_of_free_electrons_eV": 5.15, "least_unscreened_plasma_energy_over_polarisations_eV": 5.01, "polarisation_of_plasmon_and_onset": "none, as they are those of the mean ε", "lowest_plasmon_eV": 17.99, "interband_onset_eV": null, "reflectance_percent": {"450 nm": 42, "550 nm": 44, "633 nm": 41, "650 nm": 41}, "permittivity_at_633_nm": {"ε1": 9.7, "ε2": 13}, "interband_ε2": {"0.5 eV": 37, "0.75 eV": 9.6, "1 eV": 4.1, "1.25 eV": 5.9, "1.5 eV": 12, "2 eV": 13, "3 eV": 17, "5 eV": 16}, "colour_CIELAB": {"L*": 72, "a*": -3, "b*": 0, "C*": 3}, "sunlight_absorbed_by_an_opaque_piece_percent": 50, "daylight_through_a_10_nm_film_percent": 28, "width_of_hyperbolic_range_eV": 0.0, "absorption_of_a_small_sphere_in_water_um2_per_um3": {"400 to 700 nm": 10, "700 to 1350 nm": 8.5}, "mean_interband_ε2_from_800_to_2500_nm": 11}, "structure": {"cell": {"a": 4.3, "c": 3.153}, "sites": [["Sc", "1a", 0, 0, 0], ["Ru", "2e", 0, 0.5, 0.5], ["Ge", "1c", 0.5, 0.5, 0]], "relaxed_in": "r²SCAN", "starting_structure": "a calculated one from the Alexandria database"}, "ground_state": {"method": "r²SCAN", "program": "dft", "energy_above_hull_meV_per_atom": 62, "magnetic_order": "none"}, "notes_on_the_results": {"notes": ["The free electrons' plasma energy is 5.15 eV (5.0 across c and 5.4 along c). The mean ε₁ first rises through zero at 1.17 eV, but with an ε₂ of 6.2 that is too damped to count as a plasmon. The lowest zero that is sharp, or has little loss, is the plasmon at 17.99 eV.", "Up to 8 eV, the mean ε₂ of the transitions between bands has local peaks of 17 at 3.0 eV and 21 at 4.0 eV. It is already over 1 at 0.3 eV, the lowest energy that is looked at, so no onset is given. A clear window, in which it stays under 1 just above the plasmon, is looked for only where the plasmon lies under 5 eV.", "Between 0.5 and 5 eV, a small sphere of it in water absorbs with its most prominent peak at 1.12 eV, where its cross-section for each volume is 21 μm² per μm³ and ε is −3.5 + 5.5i for the polarisation that absorbs most. By 5 eV that cross-section has risen further, to 31. The sphere's plasmon needs ε₁ near −3.5 and a small ε₂.", "From 4.87 eV to 5.50 eV, ε₁ is negative for one polarisation and positive for another. But to count as hyperbolic it has to be larger in size than ε₂ in both, and no such range is 0.05 eV wide. Within that stretch it comes nearest at 5.34 eV, where ε is −2.1 + 15i across c and 2.5 + 17i along c."]}, "run_times": {"this_property": ["r²SCAN single point with independent-particle optics (4 atoms, 980 k-points, 490-point k-mesh for the optics, 63 bands, k·p interpolation between the k-points): 28 s on 4 vCPUs (AMD EPYC)."]}}